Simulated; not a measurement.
{"formula": "Ca2BiGaO6", "space_group": "P2_1/c", "property": "point defect", "of": {"defect": "Li on Ca's site"}, "method": {"name": "HSE06 supercell at one k-point, with the atoms held where r²SCAN left them after a search in PBEsol, and corrected for its size", "program": "VASP 6.6.1, with our DFT code for the band gap and the permittivities, and pydefect 0.10.1 for the correction"}, "notes": ["Charges from +3 to −1 were calculated, in a supercell of 80 atoms whose images lie 11.0 Å apart. There, at one mean-value k-point, away from Γ, VASP relaxed 16 defect structures with PBEsol, and then, with r²SCAN, the best at each charge that the defect held. A relaxation stops, often at its first step in the second functional, once it is predicted to gain under 4 meV more in the first or 8 meV in the second, and that gain is counted. One that runs out of steps may have up to 50 meV left. The size correction (after Kumagai and Oba) uses a static permittivity of 17 to 24 by axis.", "This Li has no valence electron left to give once the defect's charge is −1, so at +3 the further holes are on the host's atoms. Only the nearest neighbours are listed, so longer bonds may be left out.", "In such a compound of Bi, HSE06's gap may be too wide as well as too narrow, and the levels' depths err with it.", "The remaining notes are on the crystal's structure and ground state.", "The gap in r²SCAN is typically 20 to 30% too narrow, by our tests."], "caution": "Some of these results are doubtful; see the notes after them.", "structure": {"cell": {"a": 5.487, "b": 5.65, "c": 9.539, "beta": 124.71}, "sites": [["Ca", "4e", 0.2663, 0.0554, 0.7512], ["Bi", "2a", 0, 0, 0], ["Ga", "2d", 0.5, 0, 0.5], ["O", "4e", 0.1553, 0.0369, 0.2575], ["O", "4e", 0.2585, 0.6955, 0.0529], ["O", "4e", 0.3626, 0.2083, 0.0536]], "relaxed_in": "r²SCAN", "starting_structure": "a calculated one from the Alexandria database"}, "values": {"host_band_gap_eV": 2.75, "stable_charges": [3, -1], "transition_levels": [{"charges": "+3/-1", "above_valence_band_eV": 1.0, "below_conduction_band_eV": 1.75}]}, "ground_state": {"method": "r²SCAN", "program": "our DFT code", "energy_above_hull_meV_per_atom": 8, "magnetic_order": "none"}, "notes_on_the_results": {"notes": ["VASP then ran HSE06 on six of the defect's structures and on the perfect cell, with the atoms held. Those are the states that were stable in r²SCAN or might become so, and the hybrid hasn't tested any other charge. The valence-band top is the perfect cell's highest level, moved by r²SCAN's step from its k-point to the true top, and the gap of 2.7 eV is HSE06's by our DFT code. These values leave out spin–orbit coupling, which widens the ground state's gap by 0.02 eV.", "As the Fermi level rises through the gap, the defect's charge goes from +3 to −1. (+3/−1) lies 1.00 eV above the valence-band top and 1.75 eV below the conduction-band bottom. It takes more than one electron at once (negative U), and there the charge +2 lies 0.47 eV higher, +1 lies 0.35 eV higher and 0 lies 0.17 eV higher.", "Counting from the valence-band top, the study from r²SCAN's energies, in the same gap, has (+3/−1) at 0.91 eV. Not all of that study's levels are settled.", "At a charge of −1, it has 3 O at 2.00 to 2.09 Å, where Ca had 8 O at 2.33 to 2.80 Å (of which 5 O are now 2.78 to 3.28 Å away), and lies 0.6 Å off the site. At a charge of +3, it has 4 O at 1.91 to 2.32 Å, where Ca had 8 O at 2.33 to 2.80 Å (of which 4 O are now 2.82 to 3.19 Å away), and lies 0.7 Å off the site, and one O atom has moved 1.9 Å off its site, and two O have formed a bond of 1.47 Å.", "At a charge of +3, HSE06 leaves a force of 1.4 eV/Å, net of any in the perfect cell, on an atom, so that state might gain up to some tenths of an eV by relaxing."], "on_the_method": {"known_error": "Only two deep acceptors' levels were checked, which were 0.06 and 0.13 eV deeper than measured."}}, "run_times": {"this_property": ["Our DFT code, r²SCAN single point (20 atoms, 36 k-points): 17 s on 4 vCPUs (Intel Xeon).", "Our DFT code, HSE06 single point with band energies (20 atoms, 40 k-points, bands at 3 k-points): 2.1 min on 16 vCPUs (Intel Xeon).", "Our DFT code, r²SCAN single point with band energies (20 atoms, 72 k-points, bands at 4 k-points): 31 s on 4 vCPUs (Intel Xeon).", "Our DFT code, r²SCAN DFPT Γ-point phonons, permittivity and Born charges with their ground state (20 atoms, 75 k-points, further k-points of its own for the field's response): 2.8 min on 16 vCPUs (Intel Xeon).", "pydefect, finite-size charge corrections, 30 runs: 1 to 3 s each on 4 vCPUs, summing to 63 s.", "Its runs, timed or not, include those on the perfect crystal, and the semilocal search for the defect's structures."]}}